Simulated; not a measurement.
{"formula": "Ba3Ti4Ta4O21", "space_group": "C2/c", "property": "Bader charges", "method": {"name": "r²SCAN, with Bader's analysis of the density", "program": "our DFT code", "known_error": "In our tests on over 100 crystals, our DFT code's and VASP's mean charges of an element differed by 0.01 e in the median, and by about 0.3 e at most, in perchlorates, where our DFT code's match a calculation with all the electrons."}, "notes": ["Sites are numbered by element in the order of the structure's list, and are given only where an element's atoms differ by 0.05 e or more.", "A Bader charge is not an oxidation state: in a salt it's usually smaller, and in an alloy it also counts how the atoms share the space.", "Our own script averages the atoms' charges, and gives any maximum of the density on a bond between two like atoms of a non-metal or metalloid to those atoms.", "The values leave out spin–orbit coupling.", "The remaining notes are on the crystal's structure and ground state.", "The gap in r²SCAN is typically 20 to 30% too narrow, by our tests."], "values": {"mean_charges_e": {"Ba": 1.67, "Ti": 2.35, "Ta": 3.04, "O": -1.27}, "charges_of_unlike_sites_e": {"O1": -1.16, "O2": -1.3, "O3": -1.25, "O4": -1.26, "O5": -1.3, "O6": -1.3, "O7": -1.21, "O8": -1.25, "O9": -1.29, "O10": -1.25, "O11": -1.3}, "mean_basin_volumes_Å3": {"Ba": 23.4, "Ti": 6.9, "Ta": 9.0, "O": 13.5}}, "structure": {"cell": {"a": 15.644, "b": 9.068, "c": 11.791, "beta": 90.06}, "sites": [["Ba", "4e", 0, 0.0904, 0.25], ["Ba", "8f", 0.2, 0.2953, 0.7503], ["Ti", "8f", -0.0001, 0.2536, 0.9038], ["Ti", "8f", 0.1228, 0.3751, 0.4067], ["Ta", "8f", 0.1194, 0.3785, 0.0931], ["Ta", "8f", 0.1657, 0.0042, 0.4997], ["O", "4e", 0, 0.7093, 0.25], ["O", "8f", -0.0002, 0.2946, 0.4263], ["O", "8f", 0.0833, 0.1029, 0.902], ["O", "8f", 0.0857, 0.1044, 0.6019], ["O", "8f", 0.1013, 0.3991, 0.5732], ["O", "8f", 0.101, 0.3982, 0.9253], ["O", "8f", 0.1008, 0.3993, 0.2519], ["O", "8f", 0.1557, 0.1744, 0.3976], ["O", "8f", 0.1579, 0.1739, 0.1011], ["O", "8f", 0.2395, 0.426, 0.4023], ["O", "8f", 0.2413, 0.4272, 0.1013]], "relaxed_in": "r²SCAN", "starting_structure": "a calculated one from the Materials Project"}, "ground_state": {"method": "r²SCAN", "program": "our DFT code", "energy_above_hull_meV_per_atom": 0, "magnetic_order": "none"}, "run_times": {"this_property": ["Our DFT code, r²SCAN single point with Bader charges (64 atoms, 48 k-points): 67 s on 16 vCPUs (Intel Xeon)."]}}